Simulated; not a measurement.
{"material": "amorphous Zr₃₁Ti₂₈Al₂₆Hf₁₅ oxide", "nominal_atomic_percent": {"Al": 9.06, "Hf": 5.23, "O": 65.16, "Ti": 9.76, "Zr": 10.8}, "how_its_cells_were_made": "The learned potential PET-MAD-S 1.6 cooled 6 melts of about 100 atoms (starting temperature 3300 to 4100 K) at 73 to 90 K/ps, with its pressure corrected to DFT's, to 45% of their starting temperature, and then to 300 K in a few ps. VASP, in r²SCAN+rVV10 without spin, then relaxed each glass's atoms and volume at 0 K. Springs kept the hot anions from pairing. So fast a quench leaves more disorder than a real glass has, and the composition may really crystallise or unmix.", "cells": 6, "density": {"method": "The volume that VASP's r²SCAN+rVV10 gave after the learned potential's quench.", "known_error": "It was 4% from the measured density (root mean square) in 45 oxide glasses and dense films.", "g_per_cm3": 5.2}, "thermal_conductivity": {"method": "Calculated by the harmonic theory of Allen and Feldman, in r²SCAN+rVV10 without spin, by our plane-wave PAW DFT code. That relaxed each cell's atoms again at its volume, to 0.003 eV/Å, and found its force constants by perturbation theory, at 500 eV and Γ. They were interpolated to 4×4×4 wavevectors, with the long-ranged forces of the Born charges. A mode's diffusivity sums its couplings to the others by the heat flux, and we gave that sum's delta function a Gaussian's standard deviation of 1.2 to 1.3 meV, which is four spacings of the lower half of the modes. The modes have Bose–Einstein statistics, and the structure is frozen at every temperature. Anharmonicity, the long free paths of sound waves, any electrons' heat and a film's interfaces are left out.", "known_error": "It usually reads low, and it failed its check on films. For about 55 bulk oxide glasses at room temperature, it gave a median 0.8 of the measured value, and 0.65 to 1.1 for eight in ten. About a quarter of those were measured as diffusivities, which we multiplied by our own heat capacities. For 19 oxide and nitride films the median was 0.8 too, but that range was 0.5 to 1.6, and it predicted the changes between one laboratory's films no better than assuming none. In–Zn and In–Ga–Zn oxides read 0.45 to 0.75, and no oxide of Hf or Zr could be checked. Other temperatures are nearly unchecked, and the cold values can be much lower still, as Si₃N₄'s was at 100 K.", "numerical_tests": "In tests on three to fourteen oxide cells each, other k-points, a higher cutoff or HSE06 moved the value at 300 K by under 2%. Twice the atoms moved Al₂O₃'s by 2%, and SiO₂'s by −1 ± 8%. VASP's force constants, with our own sum, agreed within 3% in two cells.", "cautions": ["Some of these results are doubtful; see the notes after them."], "at_300_k_w_per_m_k": 1.03, "its_standard_error_over_the_cells": 0.02, "by_cell_at_300_k_w_per_m_k": {"1": 1.01, "2": 1.09, "3": 1.04, "4": 0.976, "5": 1.02, "6": 1.04}, "thermal_diffusivity_at_300_k_mm2_per_s": 0.404, "by_temperature_w_per_m_k": {"100 K": 0.444, "150 K": 0.66, "200 K": 0.824, "250 K": 0.944, "300 K": 1.03, "400 K": 1.14, "500 K": 1.2, "600 K": 1.24}, "notes_on_the_results": {"cautions": ["In cell 2, some interpolated modes away from Γ are imaginary, and are left out."]}}, "minimum_thermal_conductivity": {"method": "Cahill and Pohl's formula, for comparison, with the speeds of sound from Voigt's averages of VASP's r²SCAN+rVV10 elastic constants. For those a learned potential proposed how the ions follow a strain.", "known_error": "For about 75 oxides and nitrides, the value at 300 K was a median 1.0 times the measured one, and 0.7 to 1.6 for eight in ten. Such cells' Young's moduli average about a fifth under the measured ones, so the speeds are probably a tenth low.", "longitudinal_and_transverse_speeds_km_per_s": [6.17, 3.2], "at_300_k_w_per_m_k": 1.1, "at_high_temperature_w_per_m_k": 1.4}, "thermodynamics": {"method": "Our harmonic sums over the same r²SCAN+rVV10 modes of our DFT code, at constant volume.", "known_error": "They weren't checked against measurements. They leave out anharmonicity, expansion, the glass transition and the configurational entropy.", "heat_capacity_j_per_g_k": {"100 K": 0.174, "150 K": 0.283, "200 K": 0.372, "250 K": 0.44, "300 K": 0.491, "400 K": 0.557, "500 K": 0.595, "600 K": 0.619}, "vibrational_entropy_at_300_k_j_per_k_and_mole_of_atoms": 17.1, "zero_point_energy_mev_per_atom": 75.3}, "vibrations": {"method": "Our sums over the same harmonic r²SCAN+rVV10 modes and Allen–Feldman diffusivities of our DFT code, with the cells pooled. A participation ratio is 1 where all atoms share a mode's energy equally.", "known_error": "They weren't checked against measurements. In four cells of various glasses, VASP's wavenumbers agreed within about 5 cm⁻¹ (root mean square). So small a cell describes the lowest band poorly, and overstates a localised mode's participation ratio.", "columns": ["per cent of the modes", "their mean diffusivity in mm²/s", "per cent of the conductivity at 300 K", "their mean participation ratio at Γ", "per cent of the infrared intensity at Γ, by the Born charges of every cell"], "by_wavenumber_per_cm": {"0 to 50": [0.9, 1.24, 4.0, 0.14, 0.1], "50 to 100": [4.5, 0.619, 9.4, 0.21, 0.6], "100 to 150": [7.1, 0.495, 11.7, 0.28, 1.3], "150 to 200": [8.0, 0.451, 11.7, 0.38, 3.1], "200 to 250": [8.2, 0.42, 10.7, 0.43, 5.0], "250 to 300": [8.5, 0.402, 10.1, 0.46, 7.9], "300 to 350": [7.9, 0.38, 8.5, 0.46, 9.9], "350 to 400": [7.6, 0.358, 7.2, 0.44, 11.2], "400 to 450": [7.3, 0.335, 6.0, 0.42, 11.2], "450 to 500": [7.3, 0.328, 5.4, 0.41, 10.8], "500 to 550": [6.7, 0.304, 4.2, 0.37, 10.4], "550 to 600": [6.0, 0.296, 3.3, 0.35, 8.5], "600 to 650": [4.5, 0.273, 2.1, 0.31, 5.0], "650 to 700": [3.5, 0.327, 1.8, 0.3, 4.6], "700 to 750": [3.6, 0.309, 1.5, 0.28, 3.1], "750 to 800": [3.1, 0.309, 1.2, 0.24, 2.5], "800 to 850": [2.9, 0.259, 0.8, 0.18, 2.1], "850 to 900": [1.6, 0.231, 0.4, 0.12, 1.7], "900 to 950": [0.6, 0.133, 0.1, 0.07, 0.9], "950 to 1000": [0.2, 0.142, 0.0, 0.03, 0.2]}}, "dielectric_response": {"method": "Perturbation theory in r²SCAN+rVV10 by our DFT code, on a shifted 2×2×2 mesh, with the ions' part from the harmonic modes at Γ. One soft mode can dominate that part in a cell, so these are medians over every cell.", "known_error": "These weren't themselves checked against measurements. In 356 oxide cells both constants were a median 2% above those of a method in VASP, whose static constant erred by about 25% against measured oxides. That one was 1.6 to 1.8 times too high for five of nine films with much La or Zr, and only 0.4 to 0.6 of the four highest measured constants, those of Nb₂O₅, SrTa₂O₆, LaLuO₃ and a bismuth borate.", "electronic_dielectric_constant": 4.4, "static_dielectric_constant": 20.3, "mean_born_charges_e": {"Al": 3.13, "Hf": 5.12, "O": -2.41, "Ti": 4.87, "Zr": 5.12}}, "run_times": ["r²SCAN+rVV10 relaxation, perturbation theory with a field and Allen–Feldman sums in our DFT code, 6 runs (98 to 103 atoms): 381 to 681 s each on 16 vCPUs (AMD EPYC)."]}